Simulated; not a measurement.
{"material": "an amorphous solid of 5.0% Ga, 25.0% Ge, 70.0% Se by atoms", "nominal_atomic_percent": {"Ga": 5.0, "Ge": 25.0, "Se": 70.0}, "how_its_cells_were_made": "A learned potential (a NEP) cooled 6 melts of about 100 atoms (starting temperature 1200 K) at 0.7 K/ps, under 0.3 GPa, and another, PET-MAD, annealed them. VASP, in r²SCAN+rVV10 without spin, then relaxed each glass's atoms and volume at 0 K. The melts were cooled under a load, which was chosen to bring six trial glasses near their measured densities. So fast a quench leaves more disorder than a real glass has, and the composition may really crystallise or unmix.", "cells": 6, "density": {"method": "The volume that VASP's r²SCAN+rVV10 gave after the learned potential's quench.", "known_error": "It was about 4% under the measured density in 32 chalcogenide glasses and films.", "g_per_cm3": 4.16}, "thermal_conductivity": {"method": "Calculated by the harmonic theory of Allen and Feldman, in r²SCAN+rVV10 without spin, by our plane-wave PAW DFT code. That relaxed each cell's atoms again at its volume, to 0.003 eV/Å, and found its force constants by perturbation theory, at 420 eV and Γ. They were interpolated to 4×4×4 wavevectors, with the long-ranged forces of the Born charges. Those forces are left out in cells 2 and 6, where the filled and empty levels at that k-point, which may be a defect's, lie within 0.5 eV, and the levels there are smeared by 0.05 eV. A mode's diffusivity sums its couplings to the others by the heat flux, and we gave that sum's delta function a Gaussian's standard deviation of 0.39 to 0.41 meV, which is four spacings of the lower half of the modes. The modes have Bose–Einstein statistics, and the structure is frozen at every temperature. Anharmonicity, the long free paths of sound waves, any electrons' heat and a film's interfaces are left out.", "known_error": "It usually reads low, and it failed its check on changes. For about 35 chalcogenide glasses and films at room temperature, it gave a median of about 0.75 of the measured value, and 0.6 to 1.15 for eight in ten. Most bulk selenides read about 0.7, as did Ge₂Sb₂Te₅, the best-measured film, while one laboratory's films and two Te-rich glasses mostly read high. It followed the changes among bulk Ge–Ga–Se glasses, but among like tellurides it did worse than assuming none. Other temperatures are unchecked, and many such glasses soften or crystallise below 600 K.", "numerical_tests": "In tests on about ten chalcogenide cells, another k-point moved the value at 300 K by up to 4%, and the recommended 500 eV by about 1% at most. Leaving out the Born charges' forces lowered it by 2 to 6%. VASP's force constants, with our own sum, gave 7% more in one cell. Twice the atoms moved GeSe₂'s by −1 ± 3%.", "cautions": ["Some of these results are doubtful; see the notes after them."], "at_300_k_w_per_m_k": 0.15, "its_standard_error_over_the_cells": 0.005, "by_cell_at_300_k_w_per_m_k": {"1": 0.145, "2": 0.154, "3": 0.158, "4": 0.169, "5": 0.139, "6": 0.137}, "thermal_diffusivity_at_300_k_mm2_per_s": 0.118, "by_temperature_w_per_m_k": {"100 K": 0.132, "150 K": 0.142, "200 K": 0.146, "250 K": 0.149, "300 K": 0.15, "400 K": 0.152, "500 K": 0.152, "600 K": 0.153}, "notes_on_the_results": {"cautions": ["In cell 1, some interpolated modes away from Γ are imaginary, and are left out."]}}, "minimum_thermal_conductivity": {"method": "Cahill and Pohl's formula, for comparison, with the speeds of sound from Voigt's averages of VASP's r²SCAN+rVV10 elastic constants. For those a learned potential proposed how the ions follow a strain.", "known_error": "It reads high. For about 35 chalcogenides, the value at 300 K was a median 1.3 times the measured one, and 1.1 to 2.1 for eight in ten. Such cells' Young's moduli average about 14% under the measured ones, so the speeds are probably a little low.", "longitudinal_and_transverse_speeds_km_per_s": [2.19, 1.18], "at_300_k_w_per_m_k": 0.26, "at_high_temperature_w_per_m_k": 0.26}, "thermodynamics": {"method": "Our harmonic sums over the same r²SCAN+rVV10 modes of our DFT code, at constant volume.", "known_error": "They weren't checked against measurements. They leave out anharmonicity, expansion, the glass transition and the configurational entropy.", "heat_capacity_j_per_g_k": {"100 K": 0.217, "150 K": 0.263, "200 K": 0.286, "250 K": 0.298, "300 K": 0.306, "400 K": 0.313, "500 K": 0.317, "600 K": 0.319}, "vibrational_entropy_at_300_k_j_per_k_and_mole_of_atoms": 40.1, "zero_point_energy_mev_per_atom": 28.3}, "vibrations": {"method": "Our sums over the same harmonic r²SCAN+rVV10 modes and Allen–Feldman diffusivities of our DFT code, with the cells pooled. A participation ratio is 1 where all atoms share a mode's energy equally.", "known_error": "They weren't checked against measurements. In four cells of various glasses, VASP's wavenumbers agreed within about 5 cm⁻¹ (root mean square). So small a cell describes the lowest band poorly, and overstates a localised mode's participation ratio.", "columns": ["per cent of the modes", "their mean diffusivity in mm²/s", "per cent of the conductivity at 300 K", "their mean participation ratio at Γ", "per cent of the infrared intensity at Γ, by the Born charges of cells 1, 3, 4 and 5"], "by_wavenumber_per_cm": {"0 to 20": [2.7, 0.485, 11.8, 0.38, 0.1], "20 to 40": [7.8, 0.29, 20.3, 0.44, 0.4], "40 to 60": [9.4, 0.219, 18.4, 0.44, 0.8], "60 to 80": [10.9, 0.171, 16.6, 0.46, 1.5], "80 to 100": [10.8, 0.129, 12.2, 0.45, 2.6], "100 to 120": [7.8, 0.093, 6.4, 0.4, 2.7], "120 to 140": [5.1, 0.061, 2.7, 0.29, 1.3], "140 to 160": [2.1, 0.022, 0.4, 0.18, 0.5], "160 to 180": [1.5, 0.008, 0.1, 0.08, 1.2], "180 to 200": [6.1, 0.021, 1.1, 0.15, 2.8], "200 to 220": [4.2, 0.014, 0.5, 0.13, 4.7], "220 to 240": [3.9, 0.018, 0.6, 0.11, 15.6], "240 to 260": [7.1, 0.048, 2.7, 0.2, 30.1], "260 to 280": [7.6, 0.053, 3.2, 0.2, 17.3], "280 to 300": [6.8, 0.036, 1.9, 0.17, 8.4], "300 to 320": [5.5, 0.028, 1.2, 0.14, 9.1], "320 to 340": [0.8, 0.01, 0.1, 0.06, 1.0]}}, "dielectric_response": {"method": "Perturbation theory in r²SCAN+rVV10 by our DFT code, on one shifted k-point, with the ions' part from the harmonic modes at Γ. One soft mode can dominate that part in a cell, so these are medians over cells 1, 3, 4 and 5.", "known_error": "These weren't checked against measurements, and defect levels in a quenched cell's gap can inflate them. In 99 chalcogenide cells the electronic constant was a median 6% above that of a method in VASP, and the static one 9%.", "electronic_dielectric_constant": 6.18, "static_dielectric_constant": 8.82, "mean_born_charges_e": {"Ga": 2.29, "Ge": 2.38, "Se": -1.0}}, "run_times": ["melt and quench on a learned NEP in LAMMPS, and an anneal on PET-MAD-S 1.6, 6 runs (98 to 102 atoms): 754 to 1,290 s each on 4 vCPUs (AMD EPYC, Intel Xeon).", "r²SCAN+rVV10 relaxation, perturbation theory with a field and Allen–Feldman sums in our DFT code, 4 runs (98 to 102 atoms): 2,990 to 3,466 s each on 16 vCPUs (AMD EPYC).", "r²SCAN+rVV10 relaxation, perturbation theory and Allen–Feldman sums in our DFT code, 2 runs (102 atoms): 3,440 to 3,997 s each on 16 vCPUs (AMD EPYC)."]}